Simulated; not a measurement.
{"formula": "MgAl2B6", "space_group": "P6/mmm", "property": "relaxed structure and formation energy", "method": {"name": "r²SCAN", "program": "dft", "known_error": "On alloys and other crystals with few anions or none in our tests, it missed measured formation enthalpies by 0.05 eV per atom and volumes by 1.5% on average. Its competing phases and elements may have used any of our builds. Put on one zero, their energies agreed within 0.13 meV per atom in nine of ten, but about one magnetic run in fifty ended in another state."}, "notes": ["A learned potential took the relaxation's first steps, and DFT finished it. No distortion of lower symmetry was looked for, except any that an order of spins or orbitals brings, so the crystal may be unstable against one.", "The hull is built from a list of measured and predicted phases of these elements, in the same method. Most of those were relaxed by a learned potential and then loosely by DFT, which in a few left the potential's cell as it was.", "The states at the Fermi level are averaged over about 0.1 eV.", "The formation energy is relative to hcp Mg, fcc Al and α-rhombohedral B.", "Our list of phases has no other structure of this formula, so none was compared."], "values": {"formation_energy_eV_per_atom": -0.136, "energy_above_hull_meV_per_atom": 7, "cohesive_energy_eV_per_atom": 5.25, "band_gap_eV": 0.0, "states_at_fermi_level_per_eV_per_atom": 0.09, "unenhanced_sommerfeld_coefficient_mJ_per_K2_per_mol_of_atoms": 0.21, "density_g_per_cm3": 3.04, "volume_Å3_per_atom": 8.69, "magnetic_order": "none", "dimensions_of_bonding": 3, "is_polar": false, "nearest_neighbours_Å": {"B–B": 1.72, "Al–B": 2.4, "Mg–B": 2.41}, "neighbours": {"Mg": "12 B at 2.41 Å", "Al": "12 B at 2.40 Å", "B": "3 B (1 at 1.72 and 2 at 1.76 Å), 4 Al at 2.40 Å and 2 Mg at 2.41 Å"}, "shortest_distances_of_other_pairs_Å": {"Mg–Al": 3.02, "Al–Al": 3.02, "Mg–Mg": 3.29}, "lowest_mixture_of_other_formulas": [{"formula": "MgAlB4", "space_group": "P6/mmm", "share_of_atoms": 0.611, "formation_energy_eV_per_atom": -0.182, "structure_is_from": "the Materials Project"}, {"formula": "MgAl2B28", "space_group": "P1", "share_of_atoms": 0.287, "formation_energy_eV_per_atom": -0.112, "structure_is_from": "the Materials Project"}, {"formula": "Al", "share_of_atoms": 0.102}], "energy_above_that_mixture_meV_per_atom": 7}, "structure": {"cell": {"a": 5.238, "c": 3.291}, "sites": [["Mg", "1a", 0, 0, 0], ["Al", "2c", "1/3", "2/3", 0], ["B", "6k", 0.3355, 0, 0.5]], "relaxed_in": "r²SCAN", "before_relaxation": {"source": "a calculated one from the Alexandria database", "space_group": "P6/mmm", "cell": {"a": 5.259, "c": 3.299}, "sites": [["Mg", "1a", 0, 0, 0], ["Al", "2c", "1/3", "2/3", 0], ["B", "6k", 0.3353, 0, 0.5]]}}, "notes_on_the_results": {"notes": ["The relaxed crystal is itself among the listed phases, one from Alexandria.", "No moments survive from a start with parallel spins."]}, "run_times": {"relaxation_and_ground_state": ["The learned potential PET-MAD, first guess at the structure, which DFT may not use (9 atoms): 10 s on 4 vCPUs (Intel Xeon).", "r²SCAN single point, 4 runs (9 atoms): from 5 s (175 k-points, spin-polarised) to 6 s (539 k-points, spin-polarised, light settings) on 4 vCPUs (AMD EPYC), summing to 22 s.", "r²SCAN relaxation (9 atoms, 539 k-points, 5 steps): 7 s on 4 vCPUs (AMD EPYC).", "r²SCAN single point with band energies (9 atoms, 768 k-points, bands at 251 k-points): 8 s on 4 vCPUs (AMD EPYC).", "Together these used 3.1 vCPU-minutes."]}}